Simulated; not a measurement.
{"fragment": "HCHO", "formula": "CH2O", "covered_by": "F*, 12 in the cell, or 11.8 a nm²", "face": "Ru(0001)", "about": "Part of a network of reactions for the thermal atomic layer deposition of Ru on itself. The slab was cut from the crystal at rev-vdW-DF2's lattice (a = 2.711, c = 4.276 Å), and is 6.4 Å thick, with its lowest 50% of atoms held. In rev-vdW-DF2's tests of this slab with Cl, CO and an adatom, a finer k-mesh than the energies' moved an energy of adsorption by up to 0.01 eV (0.5%), a wider cell (where the site was the same) by 0.01 eV (0.6%), and more held layers by 0.07 eV (3.3%), where the percentages are of those energies' mean size.", "method": "Plane-wave PAW DFT in our DFT code. rev-vdW-DF2 made the structures and vibrations, from starts that learned potentials proposed, and r²SCAN+rVV10, optB88-vdW and RPBE are single points on those structures. optB88-vdW is close kin to rev-vdW-DF2, so their agreement shows little. RPBE has no dispersion, so it binds large fragments too weakly, to the slab and to each other. A star marks what is adsorbed. Energies are electronic, with no zero-point energy unless they say so. PET-MAD ran with D3 dispersion. The slab is Ru64, with its lowest 32 atoms held, in a cell of 1.02 nm² by 25 Å, with a dipole correction. Its k-mesh is 2×2 shifted for structures and 3×3 shifted for energies, which are extrapolated from a Gaussian smearing of 0.2 eV. Each energy had a search for lower electronic states. rev-vdW-DF2's also tested for a magnet, and the other methods have spin only where it found one. In a bond or a structure the slab's atoms are marked (s) and the layer's (l), and z is from the slab's highest atom under the layer alone. Atoms count as bonded within 1.22 times the sum of their covalent radii plus 0.1 Å, and hollows of different stacking aren't told apart. Wavenumbers are with the slab held still, so by the reduced mass the stretch of a bond to one of its atoms is too low, by up to about half where that atom is much the lighter. The layer is held still too, so the stretch of a heavy atom's bond to one of its light atoms can be several times too low. The layer's copies are spectators, and whatever the equation names is added to them. Every structure has that same count, which stay whole on the slab but are arranged anew, and its energy is taken against the layer alone, as its own search arranged it, which needn't be the lowest way. What is added can squeeze the spectators into the rest of a small cell, which can cost more than on a wide face at this coverage. Only a metal atom that is added, bare or in a complex, may bond to spectators, and not if one of its ligands is their like. Any other bond to one counts as another species, and so as another step. Whether such a layer would form, or last at a process's temperature, isn't tested here.", "the_layer_alone_in_rev-vdW-DF2": {"copies_by_their_bonds": {"F to 3 Ru": 8, "F to 1 Ru": 4}}, "known_errors": ["Against 9 binding energies of H, O and small molecules on Ru, Rh and Ir, derived from measurements, the mean absolute error was 0.33 eV (29% of the mean size) in rev-vdW-DF2, 0.49 (43%) in r²SCAN+rVV10, 0.33 (29%) in optB88-vdW and 0.29 (25%) in RPBE. In rev-vdW-DF2, all of them were too strong. RPBE's error is mostly that of NH₃ and two alkanes, which it binds too weakly or not at all. In rev-vdW-DF2, 7 differences between them of over 0.2 eV (0.61 on average) were 25% off, and 100% had the right sign. So rev-vdW-DF2 missed our pass mark (0.2 eV and 25%, with differences under 50% off and 85% right in sign). Trends between faces are barely tested. No measured case had a halogen, a precursor or a large ligand, or was on Mo or a compound.", "That check is of clean faces. Among spectators only two values were checked, water's binding among O on Ru and CO's barrier to burning among O on Rh (with 0.44 of a layer, against the measured 0.5), and the mean absolute error was 0.18 eV (20% of the mean size) in rev-vdW-DF2, 0.33 (37%) in r²SCAN+rVV10, 0.18 (21%) in optB88-vdW and 0.27 (30%) in RPBE. These are too few for a pass.", "A lower arrangement may exist. A fragment that is no step's reactant has seldom had such a start.", "Of 161 random states and tops on covered faces, a search twice as long from another seed found one lower by over 0.1 eV for 29 (18%), by 1.12 eV at most, and only a higher one for 25. It found one for 1 of the 2 that had none.", "In 14 random cases with no spin in the narrower cells, VASP's r²SCAN+rVV10 gave the saddles' heights over their two ends within 0.008 eV of this program's on average (1.0% of their mean size), and 0.04 eV at worst."], "search": "The learned potential PET-MAD relaxed 72 starts, and then 32 changes to the lowest. Some were set aside, as a spectator rose out of contact with the slab (1 start); it bonded to a spectator (1 start). Another learned potential relaxed the lowest again. DFT relaxed 5 of the proposed structures.", "reaction": "HCHO(g) → HCHO*", "its_energy_eV": {"covered": {"rev-vdW-DF2": -1.19, "r²SCAN+rVV10": -1.28, "optB88-vdW": -1.25, "RPBE": -0.43, "range": "0.85 eV, 82% of their mean size (0.09 eV without RPBE)", "signs": "agree"}, "clean": {"rev-vdW-DF2": -1.39, "r²SCAN+rVV10": -1.61, "optB88-vdW": -1.36, "RPBE": -0.59}}, "rise_from_the_clean_face_eV": {"rev-vdW-DF2": 0.2, "r²SCAN+rVV10": 0.33, "optB88-vdW": 0.11, "RPBE": 0.16, "range": "0.22 eV, 110% of their mean size (0.22 eV without RPBE)", "signs": "agree"}, "in_rev-vdW-DF2": {"bonded": "O to 1 Ru", "bonded_on_the_clean_face": "C to 1 Ru; O to 2 Ru", "bonds_to_the_slab_Å": {"O4–Ru(s)": [2.08]}, "own_bonds_Å": {"C1–H2": 1.1, "C1–H3": 1.1, "C1–O4": 1.23}, "bader_charge_e": 0.17, "bader_charges_e": {"C1": 0.93, "H2": 0.19, "H3": 0.11, "O4": -1.06}, "work_function_eV": {"the_layer_alone": 7.5, "with_it": 6.67}, "wavenumbers_cm-1": "108 133 171 247 303 363 1129 1213 1453 1625 2929 3065", "to_the_nearest_spectators_Å": ["H2–F(l) 1.99", "O4–F(l) 2.76", "O4–F(l) 2.76"], "structure_Å": "C1 0.00 0.00 3.07; H2 -0.76 -0.79 3.06; H3 0.36 0.44 4.02; O4 0.50 0.44 2.04; Ru(s) 0.30 0.19 -0.02; F(l) -1.08 -2.35 1.87; F(l) 2.91 1.70 1.56; F(l) -1.07 2.70 1.87"}, "run_times": ["a search for a fragment's layers with the learned potential PET-MAD (88 atoms): 1,569 s on 16 vCPUs (AMD EPYC).", "anneals by molecular dynamics, and relaxations with a learned potential, and not DFT (76 atoms): 120 s on one shared H100.", "relaxations with a learned potential, and not DFT, 2 runs (76 to 80 atoms): 2 to 4 s each on one shared H100.", "rev-vdW-DF2 relaxation of a slab in our DFT code, 9 runs (76 to 80 atoms): 44 to 365 s each on 16 vCPUs (AMD EPYC, Intel Xeon).", "rev-vdW-DF2 single point on a slab in our DFT code, with a search for lower electronic states, 4 runs (76 to 80 atoms): 115 to 564 s each on 16 vCPUs (AMD EPYC, Intel Xeon).", "a search for a fragment's poses with the learned potential PET-MAD (68 atoms): 86 s on 16 vCPUs (AMD EPYC).", "a search for a fragment's poses among spectators with the learned potential PET-MAD (80 atoms): 429 s on 16 vCPUs (Intel Xeon).", "r²SCAN+rVV10 single point on a slab in our DFT code, with a search for lower electronic states, 2 runs (76 to 80 atoms): 130 to 185 s each on 16 vCPUs (AMD EPYC).", "optB88-vdW single point on a slab in our DFT code, with a search for lower electronic states, 2 runs (76 to 80 atoms): 67 to 162 s each on 16 vCPUs (AMD EPYC, Intel Xeon).", "RPBE single point on a slab in our DFT code, with a search for lower electronic states, 2 runs (76 to 80 atoms): 51 to 91 s each on 16 vCPUs (AMD EPYC).", "rev-vdW-DF2 force constants of an adsorbate by finite differences in our DFT code (80 atoms): 391 s on 16 vCPUs (AMD EPYC)."]}